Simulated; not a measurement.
{"formula": "Pa2Se4Cl", "space_group": "Ima2", "property": "electric field gradients and quadrupole couplings", "method": {"name": "r²SCAN+rVV10", "program": "dft", "known_error": "In our tests on 74 crystals, none a known magnet or with a U, 83 quadrupole couplings lay typically 10% from the measured ones, but small ones can be far off, and in four salts with nearly degenerate d orbitals Fe's Mössbauer splittings were mostly 1.6 to 3 times too large."}, "notes": ["The gradients are for atoms at rest. Vzz is the tensor's principal value of largest size. A coupling is the size of eQVzz/h, for the isotope's tabulated quadrupole moment Q (Stone, IAEA, INDC(NDS)-0833, 2021). A site's number counts its element's sites in the structure's order.", "Spin–orbit coupling is left out, which can move the gradients at and beside Pa. In our tests it moved some heavy elements' by next to nothing, and Bi's in Bi₂Se₃ by over half.", "The gradients are those of the magnetic state, whose order, uneven filling of the orbitals or slight distortion can give a site a gradient or an asymmetry that the structure's symmetry forbids. Where it makes a site's atoms differ, the largest is given. An NQR line leaves out the hyperfine field of that order, which would split it.", "The remaining notes are on the crystal's structure and ground state.", "Few compounds of Pa have been made, so a missing competing phase is likelier than usual.", "A partly filled 5f shell has several states in r²SCAN, and a calculation can end in one that is up to 0.1 eV per atom above the lowest, with another gap and another ranking of the magnetic orders.", "r²SCAN puts the filled 5f levels of protactinium too high and the empty ones too low, which can close a gap, and then makes its magnetic order unreliable.", "r²SCAN+rVV10 can give a metal moments that are too large, or that the real one lacks, and can choose the wrong order."], "caution": "Some of these results are doubtful; see the notes after them.", "structure": {"cell": {"a": 7.756, "b": 14.035, "c": 7.198}, "sites": [["Pa", "4a", 0, 0, 0], ["Pa", "4b", 0.25, 0.1972, 0.4105], ["Se", "4b", 0.25, 0.0024, 0.2945], ["Se", "4b", 0.25, 0.1091, 0.7684], ["Se", "8c", 0.0042, 0.2023, 0.131], ["Cl", "4b", 0.25, 0.6071, 0.3149]], "relaxed_in": "r²SCAN+rVV10", "starting_structure": "a calculated one from the Alexandria database"}, "values": {"sites": {"Pa1": {"Vzz_1e21_V_per_m2": null}, "Pa2": {"Vzz_1e21_V_per_m2": null}, "Se1": {"Vzz_1e21_V_per_m2": -1.36, "asymmetry": 0.01}, "Se2": {"Vzz_1e21_V_per_m2": 3.61, "asymmetry": 0.28}, "Se3": {"Vzz_1e21_V_per_m2": -3.41, "asymmetry": 0.6}, "Cl": {"Vzz_1e21_V_per_m2": -8.16, "asymmetry": 0.12, "Vzz_axis": "at 82° to its shortest bond (to Pa)", "isotope": "35Cl", "quadrupole_coupling_size_MHz": 16.1, "highest_NQR_line_MHz": 8.08}}}, "ground_state": {"method": "r²SCAN+rVV10", "program": "dft", "energy_above_hull_meV_per_atom": 39, "magnetic_order": "ferromagnetic", "kind_of_order_is_decided_in_this_method": false}, "notes_on_the_results": {"notes": ["In 10²¹ V/m², Vzz comes out as −24.3 (asymmetry 0.13) at Pa1 and −34.1 (asymmetry 0.62) at Pa2. That isn't given as a value, since the f shell may be partly filled, and this calculation can't be relied on for which of its orbitals are filled.", "Among the atoms of Cl, Vzz lies along 2 different directions.", "By Löwdin's projections, Cl's p orbital along the axis of Vzz holds 1.84 electrons, and the two across it 1.72 each on average. These counts move charge from anions to cations, so they compare only between sites with like neighbours, and to about 0.03 electron. In our tests an imbalance of under 0.2 electron followed the gradient poorly.", "At Se1, Se2 and Se3, a coarser mesh of k-points may change the gradient by up to a quarter, or by 0.04 × 10²¹ V/m² where it is small.", "The remaining notes are on the crystal's structure and ground state.", "The ground state's moments on protactinium are the spins alone, without the orbital moments that spin–orbit coupling brings. The real moments on protactinium, and their order, may be quite different, or they may vanish.", "The magnetic order is undecided, since the lowest states are too close to rank with confidence.", "Spin–orbit coupling takes the ground state's density of states at the Fermi level from 0.25 to 0.48 per eV per atom."]}, "run_times": {"this_property": ["r²SCAN+rVV10 single point with electric field gradients, 2 runs (14 atoms, spin-polarised): 1.8 min (245 k-points) and 6.5 min (576 k-points) on 16 vCPUs.", "r²SCAN+rVV10 single point (14 atoms, 256 k-points, spin-polarised): 4.6 min on 16 vCPUs (Intel Xeon).", "Together these used 3.5 vCPU-hours."]}}